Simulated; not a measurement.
{"formula": "Cs6PoO6", "space_group": "R-3", "property": "electric field gradients and quadrupole couplings", "method": {"name": "r²SCAN", "program": "dft", "known_error": "In our tests on 74 crystals, 83 quadrupole couplings of various elements lay typically 10% from the measured ones, and within 25% four times in five, though small ones can be far off."}, "notes": ["The gradients are for atoms at rest. Vzz is the tensor's principal value of largest size. A coupling is the size of eQVzz/h, for the isotope's tabulated quadrupole moment Q (Stone, IAEA, INDC(NDS)-0833, 2021).", "Spin–orbit coupling is left out, which can move the gradients at and beside Po. In our tests it moved some heavy elements' by next to nothing, and Bi's in Bi₂Se₃ by over half.", "We haven't compared a gradient at Po with measurement, so the known error doesn't cover it.", "The remaining notes are on the crystal's structure and ground state.", "Nearly all the compounds of Po from which the hull is built are copies of like elements' compounds, so a missing competing phase is likelier than usual."], "caution": "The crystal's structure or ground state is in some doubt; see the notes after the results.", "structure": {"cell": {"a": 10.699, "c": 9.771}, "sites": [["Cs", "18f", 0.0465, 0.2455, 0.6699], ["Po", "3a", 0, 0, 0], ["O", "18f", 0.0281, 0.1721, 0.1236]], "relaxed_in": "r²SCAN", "starting_structure": "a guess, made by putting other elements into another crystal's structure, with its cell estimated from like compounds, by learned potentials and a fit to DFT's volumes"}, "values": {"sites": {"Cs": {"Vzz_1e21_V_per_m2": -20.3, "asymmetry": 0.53, "isotope": "133Cs", "quadrupole_coupling_size_MHz": 1.68, "highest_NQR_line_MHz": 0.35}, "Po": {"Vzz_1e21_V_per_m2": 0.4, "asymmetry": 0.0}, "O": {"Vzz_1e21_V_per_m2": 12.8, "asymmetry": 0.0, "Vzz_axis": "towards a neighbouring Po", "isotope": "17O", "quadrupole_coupling_size_MHz": 7.91, "highest_NQR_line_MHz": 2.37}}}, "ground_state": {"method": "r²SCAN", "program": "dft", "energy_above_hull_meV_per_atom": 0, "magnetic_order": "none"}, "notes_on_the_results": {"notes": ["Among the atoms of O, Vzz lies along 3 different directions.", "By Löwdin's projections, O's p orbital along the axis of Vzz holds 1.44 electrons, and the two across it 1.76 each on average. These counts move charge from anions to cations, so they compare only between sites with like neighbours, and to about 0.03 electron. In our tests such counts followed large changes of a gradient, but not always those of about 10%.", "The remaining notes are on the crystal's structure and ground state.", "Spin–orbit coupling narrows the gap in r²SCAN little, if at all. In our tests on such compounds of Pb, Bi or Po, that gap was typically 20 to 30% narrower than HSE06's, which may itself be too wide."]}, "run_times": {"this_property": ["r²SCAN single point with electric field gradients (13 atoms, 144 k-points): 34 s on 4 vCPUs (Intel Xeon).", "r²SCAN single point (13 atoms, 144 k-points): 42 s on 4 vCPUs (Intel Xeon).", "Together these used 5.1 vCPU-minutes."]}}